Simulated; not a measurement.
{"formula": "PbSe2", "space_group": "Pa-3", "property": "relaxed structure and formation energy", "method": {"name": "r²SCAN+rVV10", "program": "dft", "known_error": "On compounds with a large volume per atom in our tests, it missed measured formation enthalpies by 0.06 eV per atom and volumes by 1.7% on average. Its competing phases and elements may have used one too. Put on one zero, their energies agreed within 0.13 meV per atom in nine of ten, but about one magnetic run in fifty ended in another state."}, "notes": ["A learned potential took the relaxation's first steps, and DFT finished it. No distortion of lower symmetry was looked for, except any that an order of spins or orbitals brings, so the crystal may be unstable against one.", "The values with spin–orbit coupling rest on a further run, with no atom moved. All the others leave it out. In our tests on four compounds of Pb, formation energies lay 0.12 eV per atom below measured enthalpies on average without the coupling, and 0.03 below with it.", "The hull is built from a list of measured and predicted phases of these elements, in the same method. Most of those were relaxed by a learned potential and then loosely by DFT, which in a few left the potential's cell as it was.", "Without spin–orbit coupling, which lowers free atoms of Tl, Pb, Bi and Po, the cohesive energy is too high.", "The formation energy is relative to fcc Pb and trigonal Se.", "Its two gaps alone don't show whether spin–orbit coupling has inverted the bands.", "Without spin–orbit coupling, the gap in r²SCAN+rVV10 of a compound of Pb, Bi or Po can be far wider than the real one, as it is in PbTe and Bi₂Te₃.", "With spin–orbit coupling a gap in r²SCAN+rVV10 is usually too narrow, unless the bands are inverted, so it needn't be nearer the real one than the gap without."], "caution": "Some of these results are doubtful; see the notes after them.", "values": {"formation_energy_eV_per_atom": -0.379, "energy_above_hull_meV_per_atom": 67, "cohesive_energy_eV_per_atom": 3.21, "band_gap_eV": 0.54, "gap_is_direct": false, "least_direct_gap_eV": 0.81, "density_g_per_cm3": 6.56, "volume_Å3_per_atom": 30.83, "magnetic_order": "none", "formation_energy_with_spin_orbit_eV_per_atom": -0.314, "band_gap_with_spin_orbit_eV": 0.1, "least_direct_gap_with_spin_orbit_eV": 0.1, "dimensions_of_bonding": 3, "is_polar": false, "nearest_neighbours_Å": {"Se–Se": 2.37, "Pb–Se": 3.06}, "neighbours": {"Pb": "6 Se at 3.06 Å [PbSe₆ octahedron]", "Se": "1 Se at 2.37 Å and 3 Pb at 3.06 Å"}, "lowest_mixture_of_other_formulas": [{"formula": "PbSe", "space_group": "Fm-3m", "share_of_atoms": 0.667, "formation_energy_eV_per_atom": -0.669, "structure_is_from": "the Materials Project"}, {"formula": "Se", "share_of_atoms": 0.333}], "energy_above_that_mixture_meV_per_atom": 67}, "structure": {"cell": {"a": 7.179}, "sites": [["Pb", "4a", 0, 0, 0], ["Se", "8c", 0.4048, 0.4048, 0.4048]], "relaxed_in": "r²SCAN+rVV10", "before_relaxation": {"source": "a calculated one from the Open Quantum Materials Database", "space_group": "Pa-3", "cell": {"a": 7.252}, "sites": [["Pb", "4a", 0, 0, 0], ["Se", "8c", 0.4049, 0.4049, 0.4049]]}}, "notes_on_the_results": {"notes": ["With a gap as narrow as this crystal's, r²SCAN+rVV10 can put the wrong valley lowest, as it does in Ge.", "Through its 6 Se, Pb shares corners with 12 Pb (Pb–Se–Pb 112°).", "Another structure of this formula, one from the Materials Project in space group I4/mcm, lies 37 meV per atom below the crystal. That structure has a formation energy of −0.416 eV per atom and 26.7 Å³ per atom, and is listed with 6 atoms in its primitive cell. On its own mesh of k-points, that structure's gap is 0.1 eV in r²SCAN+rVV10 (a full calculation, which looks between those k-points, may find it up to 1 eV narrower, or closed). The Materials Project or the COD lists a sample in that space group.", "No moments survive from a start with parallel spins.", "The band gap is indirect, from Γ to a point near k = (0.44, 0, 0). The least direct gap lies at Γ. Here k is in the reciprocal axes of the conventional cell."]}, "run_times": {"relaxation_and_ground_state": ["The learned potential PET-MAD, first guess at the structure, which DFT may not use (12 atoms): 11 s on 4 vCPUs (AMD EPYC).", "r²SCAN+rVV10 single point, 3 runs (12 atoms): from 8 s (108 k-points) to 12 s (32 k-points, spin-polarised) on 4 vCPUs (AMD EPYC), summing to 28 s.", "r²SCAN+rVV10 relaxation (12 atoms, 54 k-points, 5 steps): 6 s on 16 vCPUs (AMD EPYC).", "r²SCAN+rVV10 single point with band energies (12 atoms, 54 k-points, bands at 36 k-points): 7 s on 16 vCPUs (AMD EPYC).", "r²SCAN+rVV10 single point with band energies, 2 runs (12 atoms, 54 k-points): 8 s (bands at 7 k-points) and 12 s (bands at 14 k-points) on 4 vCPUs (AMD EPYC).", "r²SCAN+rVV10+SOC single point with band energies, 2 runs (12 atoms, 32 k-points): 10 s (with a search for the band edges over many further k-points) and 28 s (bands at 11 k-points) on 16 vCPUs.", "Together these used 18 vCPU-minutes."]}}